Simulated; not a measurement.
{"material": "amorphous As₃₁Se₅₈Te₁₁", "nominal_atomic_percent": {"As": 31.0, "Se": 58.0, "Te": 11.0}, "how_its_cells_were_made": "A learned potential (a NEP) cooled 6 melts of about 100 atoms (starting temperature 1200 K) at 0.7 K/ps, under 0.3 GPa, and another, PET-MAD, annealed them. VASP, in r²SCAN+rVV10 without spin, then relaxed each glass's atoms and volume at 0 K. The melts were cooled under a load, which was chosen to bring six trial glasses near their measured densities. So fast a quench leaves more disorder than a real glass has, and the composition may really crystallise or unmix.", "cell": "Number 5 of 6. One cell's values scatter about the glass's.", "atoms_in_the_cell": {"As": 30, "Se": 57, "Te": 11}, "structure": {"method": "A learned potential's quench, last relaxed in r²SCAN+rVV10 by our DFT code.", "cubic_cell_side_angstrom": 14.26, "positions_angstrom": {"As": [[5.93, 12.03, 12.08], [10.61, 1.56, 0.22], [12.08, 7.02, 5.44], [7.7, 9.83, 7.66], [0.29, 14.11, 14.23], [5.43, 3.71, 11.72], [12.9, 9.91, 10.01], [3.71, 10.71, 5.29], [12.75, 7.66, 8.87], [9.34, 4.7, 13.28], [6.88, 6.25, 13.62], [1.1, 8.81, 12.47], [1.59, 12.33, 2.88], [7.35, 5.35, 5.57], [9.03, 12.63, 3.57], [11.83, 5.06, 2.78], [8.96, 3.51, 9.68], [4.34, 10.59, 8.97], [2.8, 6.3, 10.84], [12.31, 11.69, 2.94], [4.85, 1.71, 2.31], [4.02, 12.74, 0.51], [6.29, 9.69, 2.77], [5.1, 14.13, 9.62], [5.22, 3.52, 9.22], [0.19, 0.5, 11.07], [1.49, 5.38, 6.82], [14.07, 2.48, 8.37], [11.46, 13.72, 5.87], [2.18, 4.35, 2.57]], "Se": [[4.88, 8.73, 4.45], [12.39, 13.12, 13.67], [2.58, 10.99, 0.1], [5.26, 0.1, 12.02], [11.48, 1.16, 2.44], [6.41, 5.9, 11.31], [8.11, 12.56, 11.16], [7.17, 5.85, 7.92], [0.16, 12.02, 7.54], [1.56, 10.35, 4.25], [11.06, 8.38, 3.71], [0.75, 14.05, 4.43], [1.38, 4.31, 9.0], [10.35, 7.95, 8.65], [1.01, 10.06, 10.4], [3.63, 1.7, 9.13], [8.39, 7.45, 4.97], [13.4, 8.58, 6.72], [3.83, 5.67, 6.27], [10.13, 11.43, 1.85], [12.94, 9.4, 2.65], [8.61, 2.14, 4.64], [11.67, 11.43, 5.24], [8.66, 2.79, 11.99], [6.0, 11.59, 7.55], [8.74, 0.01, 0.11], [7.37, 11.11, 4.41], [3.17, 12.65, 9.47], [4.65, 2.22, 4.65], [7.36, 8.48, 13.66], [2.78, 9.66, 7.31], [9.22, 3.93, 6.09], [9.71, 11.16, 8.05], [7.19, 2.11, 8.86], [1.77, 7.46, 1.17], [0.54, 6.61, 11.6], [7.81, 0.09, 2.26], [1.53, 13.23, 12.4], [9.34, 3.49, 1.07], [7.12, 9.12, 9.94], [3.21, 4.45, 12.29], [3.97, 12.79, 3.0], [13.73, 6.11, 3.93], [11.76, 6.52, 0.78], [6.32, 11.85, 0.16], [10.66, 1.86, 9.09], [12.22, 8.97, 12.1], [2.66, 2.25, 1.53], [5.98, 3.71, 1.48], [12.41, 13.46, 11.32], [12.38, 3.34, 9.89], [12.66, 13.47, 8.01], [7.83, 7.76, 2.69], [14.19, 1.91, 12.99], [13.17, 3.16, 6.23], [3.52, 8.44, 12.07], [1.12, 5.3, 0.6]], "Te": [[9.89, 11.1, 12.18], [6.62, 0.77, 5.47], [5.04, 7.31, 7.87], [4.66, 5.52, 2.66], [9.16, 13.54, 7.26], [4.28, 7.47, 0.38], [9.45, 8.51, 11.08], [11.97, 5.03, 13.04], [1.97, 13.58, 6.64], [13.26, 2.95, 2.12], [1.36, 3.02, 5.58]]}}, "density": {"method": "The volume that VASP's r²SCAN+rVV10 gave after the learned potential's quench.", "known_error": "It was about 4% under the measured density in 32 chalcogenide glasses and films.", "g_per_cm3": 4.67}, "thermal_conductivity": {"method": "Calculated by the harmonic theory of Allen and Feldman, in r²SCAN+rVV10 without spin, by our plane-wave PAW DFT code. That relaxed the cell's atoms again at its volume, to 0.003 eV/Å, and found its force constants by perturbation theory, at 300 eV and Γ. They were interpolated to 4×4×4 wavevectors, with the long-ranged forces of the Born charges. A mode's diffusivity sums its couplings to the others by the heat flux, and we gave that sum's delta function a Gaussian's standard deviation of 0.36 meV, which is four spacings of the lower half of the modes. The modes have Bose–Einstein statistics, and the structure is frozen at every temperature. Anharmonicity, the long free paths of sound waves, any electrons' heat and a film's interfaces are left out.", "known_error": "It usually reads low, and it failed its check on changes. For about 35 chalcogenide glasses and films at room temperature, it gave a median of about 0.75 of the measured value, and 0.6 to 1.15 for eight in ten. Most bulk selenides read about 0.7, as did Ge₂Sb₂Te₅, the best-measured film, while one laboratory's films and two Te-rich glasses mostly read high. It followed the changes among bulk Ge–Ga–Se glasses, but among like tellurides it did worse than assuming none. Other temperatures are unchecked, and many such glasses soften or crystallise below 600 K.", "at_300_k_w_per_m_k": 0.147, "along_x_y_and_z_at_300_k_w_per_m_k": [0.163, 0.14, 0.139], "by_temperature_w_per_m_k": {"100 K": 0.135, "150 K": 0.142, "200 K": 0.145, "250 K": 0.147, "300 K": 0.147, "400 K": 0.148, "500 K": 0.149, "600 K": 0.149}}, "dielectric_response": {"method": "Perturbation theory in r²SCAN+rVV10 by our DFT code, on one shifted k-point, with the ions' part from the harmonic modes at Γ. One soft mode can dominate that part in a cell.", "known_error": "These weren't checked against measurements, and defect levels in a quenched cell's gap can inflate them. In 99 chalcogenide cells the electronic constant was a median 6% above that of a method in VASP, and the static one 9%. In this cell, the program warned that the k-points may be too few for this response.", "electronic_dielectric_constant": 9.84, "static_dielectric_constant": 17.7, "mean_born_charges_e": {"As": 1.73, "Se": -1.07, "Te": 0.83}}, "run_times": ["r²SCAN+rVV10 relaxation, perturbation theory with a field and Allen–Feldman sums in our DFT code (98 atoms): 1,156 s on 16 vCPUs (AMD EPYC)."]}